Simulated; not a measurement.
{"formula": "LiCuPuSe3", "space_group": "Cmcm", "property": "magnetic ordering temperature, exchange couplings and magnons", "method": {"name": "r²SCAN fit to collinear orders' energies, with a classical Monte Carlo", "program": "The DFT code and UppASD 6.0.2", "known_error": "Our tests had too few crystals with such spins to give its error."}, "notes": ["The couplings are from the energies of collinear orders, with the relaxed crystal held. 12 runs were made, in cells of up to 24 atoms. The k-meshes have 40 to 80 points.", "The Curie–Weiss temperature is much rougher than an ordering temperature, and can have the wrong sign where couplings compete.", "With the same couplings, quantum spins S would have mean-field and Curie–Weiss temperatures (S + 1)/S times as large as these classical ones.", "The remaining notes are on the crystal's structure and ground state.", "A partly filled 5f shell has several states in r²SCAN, and a calculation can end in one that is up to 0.1 eV per atom above the lowest, with another gap and another ranking of the magnetic orders.", "r²SCAN puts the filled 5f levels of plutonium too high and the empty ones too low, so the real gap may be much wider than r²SCAN's.", "r²SCAN can choose the wrong magnetic order, or give one to a crystal that really has none."], "caution": "Some of these results are doubtful; see the notes after them.", "values": {"neel_temperature_K": null}, "structure": {"cell": {"a": 4.007, "b": 12.897, "c": 10.666}, "sites": [["Li", "4c", 0, 0.2243, 0.25], ["Cu", "4c", 0, 0.5221, 0.25], ["Pu", "4a", 0, 0, 0], ["Se", "4c", 0, 0.912, 0.25], ["Se", "8f", 0, 0.3597, 0.5765]], "relaxed_in": "r²SCAN", "starting_structure": "a calculated one from the Open Quantum Materials Database"}, "ground_state": {"method": "r²SCAN", "program": "dft", "energy_above_hull_meV_per_atom": 22, "magnetic_order": "antiferromagnetic"}, "notes_on_the_results": {"notes": ["Because of the f moments of Pu, none of the figures below is given as a value.", "They are fitted to E = −Σ J e·e over pairs of unit vectors, so a positive J favours parallel spins. There are 4 couplings, out to 6.8 Å, which take in those of longer bonds. Of the couplings, 1 is too small to tell from none, and taken as none. The model lacks a coupling between spins two steps apart along a row of neighbours, at 8.0 Å, which no order in a merely doubled cell can show. The fit misses the energies by 1.4 meV per spin, where those energies span 34 meV per spin. So large a misfit could hide weak couplings that matter, so the results are rough. The spins are Pu 4.0 μB, by the orders' net moments. Spin–orbit coupling is left out, and the functional describes the f moments of Pu badly, so what follows may be far from the truth.", "The chief couplings in meV, each with the first atom's number of such neighbours: Pu–Pu +2.8 (2 at 4.01 Å), +13.3 (2 at 5.33 Å), +0.9 (4 at 6.67 Å).", "All of one atom's couplings add up to: Pu +35.8 meV.", "In the model this order is stable against every small turn, so no spiral, canting or other order lies lower. But the coupling that the model lacks, two steps along a row, can turn such an order into a spiral, and usually lowers the ordering temperature. So a spiral isn't ruled out for the crystal.", "In a classical Monte Carlo (UppASD) it orders at 55 K, against 138 K in mean field. In one direction its order has next to no stiffness, since its layers or chains are hardly coupled or since couplings cancel, and a lone layer or chain of such spins never quite orders. So the Monte Carlo's figure is only an estimate: the temperature at which the order spreads across the finite sample that was simulated, or across one of its layers. Whether and where the real crystal orders would depend on its anisotropy and on quantum fluctuations, which are left out. The Curie–Weiss temperature is +138 K for these classical spins.", "Magnons, by UppASD's linear spin-wave theory without anisotropy: their band is 32 meV wide, and a softer mode lies below the long waves, so no speed is given for them.", "The remaining notes are on the crystal's structure and ground state.", "The ground state's moments on plutonium are the spins alone, without the orbital moments that spin–orbit coupling brings. The real moments on plutonium, and their order, may be quite different, or they may vanish.", "The ground state's band edges weren't searched for again with spin–orbit coupling, so its gap with that may be too wide."]}, "run_times": {"this_property": ["r²SCAN single point, 10 runs (24 atoms, 40 k-points, spin-polarised): 61 s to 3.2 min each on 16 vCPUs, summing to 20 min.", "r²SCAN single point, 2 runs (12 atoms, 80 k-points, spin-polarised): 2.4 to 3.4 min each on 4 vCPUs (Intel Xeon).", "UppASD, classical Heisenberg Monte Carlo temperature scan with the model's ground state and spin waves (4 spins and 16 couplings per cell, supercells of some thousands of spins): 43 s on 16 vCPUs (AMD EPYC).", "Together these used 5.9 vCPU-hours."]}}